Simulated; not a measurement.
{"formula": "Sr2MnZrSe5", "space_group": "Cmc2_1", "property": "band gap", "method": {"name": "HSE06, without phonons or spin–orbit coupling", "program": "dft", "known_error": "In our tests on eight chalcogenides of divalent manganese, HSE06 missed the measured gap by 0.3 eV on average, and was about 1 eV too narrow in the one oxide."}, "notes": ["Whether the gap is direct is judged in the zone of the magnetic cell, which is twice as large as the crystal's primitive cell and folds its bands.", "The remaining notes are on the crystal's structure and ground state.", "r²SCAN+rVV10 can choose the wrong magnetic order, or give one to a crystal that really has none."], "values": {"band_gap_eV": 1.24, "gap_type": "indirect", "least_direct_gap_eV": 1.29}, "structure": {"cell": {"a": 4.069, "b": 17.805, "c": 12.866}, "sites": [["Sr", "4a", 0, 0.1062, 0], ["Sr", "4a", 0, 0.1257, 0.365], ["Mn", "4a", 0, 0.4404, 0.2364], ["Zr", "4a", 0, 0.2098, 0.6571], ["Se", "4a", 0, 0.0594, 0.6255], ["Se", "4a", 0, 0.2826, 0.0155], ["Se", "4a", 0, 0.3028, 0.3023], ["Se", "4a", 0, 0.3575, 0.6768], ["Se", "4a", 0, 0.5017, 0.4056]], "relaxed_in": "r²SCAN+rVV10", "starting_structure": "a calculated one from the Alexandria database"}, "ground_state": {"method": "r²SCAN+rVV10", "program": "dft", "energy_above_hull_meV_per_atom": 22, "band_gap_eV": 0.76, "magnetic_order": "antiferromagnetic"}, "run_times": {"this_property": ["HSE06 single point with band energies (36 atoms, 6 k-points, bands at 6 k-points, spin-polarised): 2.2 min on 32 vCPUs (AMD EPYC).", "PBEsol+U single point (36 atoms, 4 k-points, spin-polarised): 34 s on 4 vCPUs (AMD EPYC).", "HSE06 single point (36 atoms, 6 k-points, spin-polarised): 71 s on 32 vCPUs (AMD EPYC).", "Together these used 1.9 vCPU-hours."]}}